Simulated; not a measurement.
{"formula": "Ba8Pd2Ag", "space_group": "C2/m", "property": "magnetic moments under pressure", "method": {"name": "r²SCAN, from cells of slightly less and more volume with the shape and atoms relaxed, at 0 K", "program": "dft", "known_error": "In our tests of r²SCAN on three strongly magnetic metals, the net moment's fall with pressure was within 12% of the measured one in two of them, but three times too small in YFe₂, and in 29 crystals whose d ln m/d ln V was 1 or more, another meta-GGA found no magnetic order in half, and typically differed by a factor of two in the rest."}, "caution": "The crystal's structure or ground state is in some doubt; see the notes after the results.", "values": {"log_moment_slope_with_log_volume": 0.88, "hydrostatic_bulk_modulus_GPa": 13.2}, "structure": {"cell": {"a": 14.626, "b": 11.367, "c": 6.784, "beta": 91.87}, "sites": [["Ba", "4i", 0.1779, 0, 0.7293], ["Ba", "4i", 0.3939, 0, 0.255], ["Ba", "8j", 0.1124, 0.2267, 0.2376], ["Pd", "4i", 0.3902, 0, 0.7556], ["Ag", "2a", 0, 0, 0]], "relaxed_in": "r²SCAN", "starting_structure": "a calculated one from the Alexandria database"}, "ground_state": {"method": "r²SCAN", "program": "dft", "energy_above_hull_meV_per_atom": 59, "magnetic_order": "ferromagnetic", "kind_of_order_is_decided_in_this_method": false}, "notes_on_the_results": {"notes": ["With 2% less and more volume (steps of 0.02 in ln V), and the shape and atoms relaxed, in the same magnetic order, the pressure changes by +0.27 and −0.26 GPa, which is a bulk modulus of 13.2 GPa. Each 1% of volume changes a by 0.44%, b by 0.13% and c by 0.41%, and the angles too.", "The integral of the spin density's size, which is 0.18 μB per atom, changes by −1.77% when squeezed and by +1.75% when stretched, so d ln m/d ln V is 0.88. The net moment changes by +0.004 and −0.003 μB per formula unit.", "The remaining notes are on the crystal's structure and ground state.", "The magnetic order is undecided, since no order with opposed spins was tried. DFT often gives a metal weak moments that the real one lacks, so this one's may not be real."]}, "run_times": {"this_property": ["r²SCAN relaxation in a fixed cell, 9 runs (11 atoms, 180 k-points, spin-polarised): from 2.0 min (1 step) to 7.0 min (4 steps) on 16 vCPUs (Intel Xeon), summing to 35 min."]}}